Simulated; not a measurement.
{"formula": "Ni2PdGa3", "space_group": "P4/mmm", "property": "plasma frequency and Fermi velocity", "method": {"name": "r²SCAN", "program": "The DFT code and BoltzTraP2 26.3.1", "known_error": "In our tests on 28 metals, its plasma frequencies missed the measured ones by 13% in the median and were mostly too high, most of all in the magnets Fe and FeSn, at 1.7 and 2.6 times the measured."}, "notes": ["BoltzTraP2 interpolated the bands from 1598 irreducible k-points. The sums over the Fermi surface are at 300 K, without spin–orbit coupling. The plasma frequency is Drude's, unscreened. All electrons are taken to have one mean free path λ, which isn't calculated. Correlations that make electrons heavier are left out."], "structure": {"cell": {"a": 2.905, "c": 9.08}, "sites": [["Ni", "2g", 0, 0, 0.343], ["Pd", "1a", 0, 0, 0], ["Ga", "1d", 0.5, 0.5, 0.5], ["Ga", "2h", 0.5, 0.5, 0.1865]], "relaxed_in": "r²SCAN", "starting_structure": "a calculated one from the Alexandria database"}, "values": {"plasma_frequency_eV": 6.82, "rms_fermi_velocity_1e5_m_per_s": 7.77, "resistivity_times_mean_free_path_1e-16_ohm_m2": 8.37, "lowest_plasma_frequency_eV": 6.54, "highest_plasma_frequency_eV": 6.96, "resistivity_times_mean_free_path_along_best_axis_1e-16_ohm_m2": 7.79, "resistivity_times_mean_free_path_along_worst_axis_1e-16_ohm_m2": 9.82}, "ground_state": {"method": "r²SCAN", "program": "dft", "energy_above_hull_meV_per_atom": 71, "magnetic_order": "none"}, "notes_on_the_results": {"notes": ["The plasma frequency is 6.96 eV in the ab plane and 6.54 along c, with a root mean square of 6.82. On their own k-mesh, these sums have 0.38 states per eV and atom at the Fermi level.", "The resistivity times λ is 7.79 × 10⁻¹⁶ Ω m² in the ab plane and 9.82 along c, with a harmonic mean of 8.37."]}, "run_times": {"this_property": ["r²SCAN single point with band energies, 5 runs (6 atoms, 588 k-points): from 14 s to 31 s (both of those: bands at 320 k-points) on 4 vCPUs (Intel Xeon), summing to 1.9 min.", "r²SCAN single point with band energies, 2 runs (6 atoms, 588 k-points): 8 s (bands at 576 k-points) and 15 s (bands at 1,598 k-points) on 16 vCPUs (Intel Xeon).", "BoltzTraP2, band interpolation and Boltzmann transport, 4 runs (6 atoms, 4 bands): from 9 s (105 irreducible k-points) to 20 s (1,598 irreducible k-points) on 4 vCPUs (AMD EPYC), summing to 48 s.", "Together these used 17 vCPU-minutes."]}}